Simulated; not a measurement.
{"material": "amorphous SiO₂/largely crystalline HfO₂ with an oxide layer of 75% Zr and 25% Ta", "family": "dipole layers between amorphous silica and largely crystalline hafnia", "design": {"dopant": "Zr", "codopant": "Ta", "share": 25}, "added_cations_1e14_per_cm2": {"Ta": 1.81, "Zr": 5.44}, "method": "Learned potentials made this structure. NEP89 quenched the two films, and PET-MAD relaxed them, and then, with every mass set to 25 u, melted the middle of the stack at 5000 K, held it at 3200 K for 4.5 ps, cooled it to 1400 K in 9 ps and then to 100 K, and relaxed it. r²SCAN at 500 eV (PAW, Γ point, dipole correction) then relaxed it for up to 12 steps, towards 0.12 eV/Å. Atoms tagged 0 stayed where the potentials put them, and those tagged 2 moved as one body. The undoped stacks' and crystalline oxides' values were calculated beforehand in the DFT code, with the same PAW files. A threshold shift is the vacuum step of a blank, which is the same stack with a layer of HfO₂, less this stack's.", "check_against_measurements": "This method missed its check: for six elements, differences between mean shifts were 0.32 V off, where 0.25 was allowed and predicting no change gives 0.44. That supports a large change's direction, and not its size. The other quantities are unchecked. No measured shift was compared for Zr.", "limits": "There is no silicon channel, gate metal or fixed charge, and the layer was put at the interface by hand. The potentials have no explicit long-range electrostatics. PET-MAD's energies favour large dipoles more than r²SCAN's do, so it probably exaggerates differences between layers. The slab's free faces can set its gap. The melt's height is fixed by an assumed volume for each oxide, which the added thickness mostly repeats.", "note": "This is one small glass. Its step scatters from glass to glass by 0.6 to 1.2 V, depending on the layer, so only the mean of many is a prediction. A state's shares are as the DFT code divides it among the atoms, and another division would give other shares.", "zero_of_the_shifts": "The blank only adds HfO₂ to HfO₂, which should shift nothing, yet its vacuum step lies 0.26 ± 0.05 V from that of the stack with no layer, for an unknown cause. So the zero of these shifts is unsure by about that much, and those from the blank were mostly more negative than the measured ones. This layer's mean shift is negative from the blank and positive from the stack with no layer, so the calculation doesn't show which way it moves a threshold.", "threshold_shift_of_all_cells_V": {"mean": -0.126, "standard_error": 0.059, "cells": 127, "mean_from_the_stack_with_no_layer": 0.139}, "r2SCAN": {"vacuum_step_hafnia_less_silica_eV": -1.401, "slab_gap_eV": 4.154, "highest_filled_state_shares": {"O": 0.96, "Si": 0.01, "Hf": 0.01, "Zr": 0.01, "Ta": 0.01}, "lowest_empty_state_shares": {"O": 0.34, "Si": 0.0, "Hf": 0.17, "Zr": 0.46, "Ta": 0.03}, "threshold_shift_V": -0.226, "largest_force_left_eV_per_angstrom": 0.108, "dopants": {"Ta": {"effective_coordination_number": 5.79, "oxygen_bond_angstrom": 1.994, "share_of_its_oxygens_on_Si": 0.27, "share_of_its_oxygens_on_Hf": 0.18}, "Zr": {"effective_coordination_number": 5.18, "oxygen_bond_angstrom": 2.078, "share_of_its_oxygens_on_Si": 0.23, "share_of_its_oxygens_on_Hf": 0.5}}, "Si_O_Si_bridges": 43, "oxygens_on_one_Si": 10, "O_O_bonds": 0}, "structure_from_the_learned_potentials": {"cell_angstrom": [10.5, 10.5, 30.0], "elements": "O O O Si O Si Si Si O O O O O O Si O Si Si O O O O O O Si O Si O O Si Si Si O Si O O O Si Si O O O O O O O O Si O O O Si O Si O O O O O O Si O Si O Si O Si O Si O Si O O O O O O O Hf O O O O O O Hf Hf Hf O Hf O Hf O O Hf O O O O O O O O O O Hf O O Hf O O O O Hf O Hf Hf O O O O Hf O Hf O O Hf O O O Hf Hf O O Hf Hf Hf Hf O Hf Hf O O Hf Zr O O O O O O O Ta Zr O O O O O Zr Zr O O Ta O Zr O O Zr", "tags": "1010001111111110011110001100010101011111001110111010111000000010011100001121121121221222111112221212112112221122111122222121122111112122222122211111111111111111111111111", "positions_angstrom": [[7.256, 6.677, 11.023], [4.009, 0.845, 6.072], [8.692, 10.069, 19.575], [4.506, 9.771, 6.187], [3.148, 3.468, 6.539], [2.521, 4.906, 7.136], [3.487, 4.927, 10.06], [8.828, 3.033, 9.541], [4.97, 7.855, 11.617], [2.391, 5.81, 10.75], [7.858, 2.118, 12.33], [10.316, 1.849, 13.16], [2.491, 7.462, 12.79], [8.771, 7.112, 13.002], [3.534, 0.202, 18.094], [4.399, 2.02, 8.432], [7.486, 9.611, 6.378], [4.121, 2.052, 10.032], [4.764, 10.364, 12.588], [3.25, 0.867, 10.722], [7.169, 9.081, 12.222], [7.993, 0.663, 6.237], [10.472, 0.589, 6.622], [8.596, 8.468, 5.964], [5.652, 9.359, 11.676], [4.961, 5.367, 10.573], [9.773, 7.464, 6.52], [3.448, 8.718, 5.476], [9.188, 4.302, 8.65], [3.429, 0.829, 12.348], [3.411, 1.947, 7.135], [9.813, 5.894, 13.366], [0.634, 7.739, 5.631], [9.319, 2.834, 12.396], [2.069, 1.305, 7.793], [3.943, 8.879, 14.704], [0.402, 6.02, 12.214], [8.145, 7.866, 11.7], [1.605, 6.916, 11.586], [7.373, 3.404, 10.132], [2.666, 6.396, 6.428], [0.243, 10.16, 9.017], [9.116, 8.488, 10.538], [3.278, 3.381, 10.37], [1.666, 2.152, 14.848], [9.349, 5.873, 6.447], [5.786, 9.84, 10.123], [0.946, 0.982, 13.923], [1.087, 7.991, 10.451], [8.902, 1.745, 8.516], [5.473, 2.02, 10.924], [9.834, 4.478, 7.161], [6.219, 4.0, 12.597], [6.667, 2.914, 11.513], [9.816, 2.96, 10.845], [1.863, 9.152, 7.316], [10.144, 7.732, 8.097], [6.03, 9.548, 5.606], [9.42, 3.087, 6.356], [0.948, 4.583, 7.31], [9.185, 1.55, 6.915], [3.348, 5.159, 8.493], [5.705, 6.774, 10.605], [7.209, 9.273, 7.941], [2.166, 7.961, 6.202], [7.593, 3.19, 15.581], [10.399, 8.593, 9.507], [9.107, 4.356, 13.151], [1.078, 0.036, 7.677], [4.611, 9.432, 7.785], [5.838, 8.989, 8.739], [5.655, 7.423, 9.128], [2.175, 0.51, 17.186], [1.65, 7.902, 16.57], [1.684, 4.302, 24.472], [5.96, 4.366, 20.618], [7.272, 1.418, 18.139], [4.123, 0.792, 24.522], [9.818, 1.276, 19.394], [6.596, 8.77, 16.047], [1.719, 2.555, 22.515], [8.209, 7.761, 20.726], [1.683, 0.802, 24.468], [6.936, 7.796, 24.472], [4.008, 9.207, 17.542], [5.561, 4.296, 22.998], [0.312, 4.298, 22.996], [8.229, 6.045, 24.096], [8.062, 6.4, 18.538], [6.631, 2.454, 19.867], [5.248, 3.961, 15.459], [9.545, 7.969, 19.252], [3.114, 4.647, 20.684], [4.126, 4.294, 24.523], [5.56, 0.794, 23.0], [9.374, 0.797, 24.524], [1.014, 2.435, 18.895], [1.721, 9.546, 22.514], [6.951, 0.638, 15.786], [9.376, 4.296, 24.522], [4.499, 6.73, 16.358], [0.449, 7.742, 20.866], [9.692, 2.549, 22.706], [2.644, 5.479, 18.391], [6.772, 8.812, 18.486], [8.227, 9.544, 24.098], [9.697, 9.55, 22.709], [4.444, 2.544, 22.709], [6.894, 9.434, 20.422], [0.627, 4.269, 20.855], [6.971, 6.047, 22.513], [9.695, 6.047, 22.703], [4.829, 0.954, 17.536], [1.568, 5.962, 20.21], [0.617, 9.413, 18.866], [9.618, 5.812, 16.812], [8.226, 2.546, 24.099], [4.446, 9.543, 22.706], [6.972, 9.541, 22.515], [6.935, 4.298, 24.469], [1.685, 7.795, 24.466], [0.635, 9.602, 16.733], [1.722, 6.043, 22.51], [3.132, 7.331, 17.689], [0.164, 6.394, 18.609], [4.446, 6.044, 22.706], [0.31, 0.8, 22.999], [6.004, 0.737, 20.762], [3.175, 0.121, 19.662], [2.884, 3.347, 16.656], [1.833, 9.388, 20.427], [2.141, 2.798, 20.521], [9.377, 7.795, 24.519], [0.662, 0.805, 20.882], [0.312, 7.796, 22.994], [5.564, 7.794, 22.999], [2.976, 6.044, 24.094], [2.976, 2.546, 24.097], [4.126, 7.794, 24.523], [6.815, 6.282, 20.288], [2.977, 9.543, 24.097], [6.969, 2.545, 22.516], [6.932, 0.795, 24.469], [4.307, 4.456, 19.001], [1.084, 2.541, 16.87], [9.893, 0.842, 17.356], [0.345, 10.379, 14.923], [5.75, 6.376, 13.96], [4.766, 1.613, 15.209], [9.342, 8.559, 17.163], [10.224, 6.05, 14.912], [2.04, 0.264, 12.971], [6.212, 2.368, 16.473], [6.794, 4.734, 14.354], [5.376, 6.28, 18.785], [10.234, 3.995, 16.879], [3.588, 2.297, 13.037], [2.776, 7.734, 19.739], [3.891, 2.591, 19.579], [6.447, 7.072, 17.106], [5.03, 10.066, 15.726], [5.679, 7.84, 20.896], [3.131, 4.936, 14.238], [3.5, 3.205, 14.774], [7.707, 5.904, 16.013], [7.878, 10.142, 17.26], [8.559, 2.593, 20.082], [5.939, 3.508, 18.105], [3.895, 6.939, 14.169]]}, "structure_after_r2SCAN": {"cell_angstrom": [10.5, 10.5, 30.0], "elements": "O O O Si O Si Si Si O O O O O O Si O Si Si O O O O O O Si O Si O O Si Si Si O Si O O O Si Si O O O O O O O O Si O O O Si O Si O O O O O O Si O Si O Si O Si O Si O Si O O O O O O O Hf O O O O O O Hf Hf Hf O Hf O Hf O O Hf O O O O O O O O O O Hf O O Hf O O O O Hf O Hf Hf O O O O Hf O Hf O O Hf O O O Hf Hf O O Hf Hf Hf Hf O Hf Hf O O Hf Zr O O O O O O O Ta Zr O O O O O Zr Zr O O Ta O Zr O O Zr", "tags": "1010001111111110011110001100010101011111001110111010111000000010011100001121121121221222111112221212112112221122111122222121122111112122222122211111111111111111111111111", "positions_angstrom": [[7.256, 6.658, 11.002], [4.009, 0.845, 6.072], [8.552, 9.847, 19.44], [4.506, 9.771, 6.187], [3.148, 3.468, 6.539], [2.521, 4.906, 7.136], [3.494, 4.883, 10.05], [8.814, 3.029, 9.525], [4.941, 7.787, 11.606], [2.4, 5.749, 10.756], [7.824, 2.037, 12.262], [10.246, 1.762, 13.112], [2.372, 7.377, 12.775], [8.773, 7.095, 12.972], [3.425, 0.011, 17.953], [4.399, 2.02, 8.432], [7.486, 9.611, 6.378], [4.101, 2.003, 10.015], [4.681, 10.275, 12.555], [3.219, 0.79, 10.631], [7.126, 9.034, 12.234], [7.993, 0.663, 6.237], [10.472, 0.589, 6.622], [8.596, 8.468, 5.964], [5.616, 9.293, 11.669], [4.976, 5.321, 10.534], [9.773, 7.464, 6.52], [3.448, 8.718, 5.476], [9.188, 4.302, 8.65], [3.348, 0.72, 12.255], [3.411, 1.947, 7.135], [9.766, 5.828, 13.284], [0.634, 7.739, 5.631], [9.27, 2.772, 12.358], [2.069, 1.305, 7.793], [3.868, 8.718, 14.588], [0.318, 5.909, 12.092], [8.131, 7.853, 11.684], [1.54, 6.835, 11.538], [7.34, 3.362, 10.087], [2.666, 6.396, 6.428], [0.243, 10.16, 9.017], [9.097, 8.506, 10.535], [3.275, 3.338, 10.366], [1.632, 1.963, 14.748], [9.349, 5.873, 6.447], [5.777, 9.807, 10.134], [0.872, 0.838, 13.81], [1.06, 7.928, 10.41], [8.902, 1.745, 8.516], [5.457, 1.913, 10.884], [9.834, 4.478, 7.161], [6.145, 3.893, 12.525], [6.636, 2.827, 11.449], [9.793, 2.943, 10.827], [1.863, 9.152, 7.316], [10.144, 7.732, 8.097], [6.03, 9.548, 5.606], [9.42, 3.087, 6.356], [0.948, 4.583, 7.31], [9.185, 1.55, 6.915], [3.348, 5.159, 8.493], [5.705, 6.733, 10.582], [7.209, 9.273, 7.941], [2.166, 7.961, 6.202], [7.551, 3.028, 15.492], [10.381, 8.594, 9.502], [9.022, 4.293, 13.105], [1.078, 0.036, 7.677], [4.611, 9.432, 7.785], [5.838, 8.989, 8.739], [5.655, 7.423, 9.128], [2.058, 0.314, 17.059], [1.548, 7.709, 16.474], [1.546, 4.101, 24.315], [5.817, 4.15, 20.479], [7.182, 1.202, 18.017], [3.985, 0.592, 24.365], [9.683, 1.045, 19.215], [6.48, 8.596, 15.91], [1.582, 2.355, 22.359], [8.06, 7.561, 20.594], [1.545, 0.601, 24.312], [6.798, 7.596, 24.316], [3.89, 9.019, 17.391], [5.423, 4.095, 22.842], [0.175, 4.098, 22.84], [8.091, 5.844, 23.94], [7.936, 6.204, 18.411], [6.545, 2.255, 19.752], [5.194, 3.807, 15.387], [9.404, 7.779, 19.13], [2.982, 4.437, 20.525], [3.988, 4.094, 24.366], [5.423, 0.594, 22.843], [9.236, 0.597, 24.368], [0.836, 2.233, 18.73], [1.584, 9.346, 22.358], [6.873, 0.462, 15.64], [9.239, 4.096, 24.365], [4.398, 6.553, 16.21], [0.31, 7.554, 20.718], [9.554, 2.349, 22.55], [2.515, 5.291, 18.243], [6.661, 8.591, 18.336], [8.089, 9.344, 23.941], [9.559, 9.349, 22.552], [4.306, 2.344, 22.552], [6.742, 9.228, 20.266], [0.484, 4.083, 20.691], [6.833, 5.847, 22.356], [9.557, 5.847, 22.546], [4.726, 0.754, 17.389], [1.45, 5.771, 20.054], [0.47, 9.247, 18.727], [9.545, 5.67, 16.688], [8.088, 2.346, 23.943], [4.308, 9.343, 22.55], [6.834, 9.341, 22.359], [6.798, 4.098, 24.312], [1.547, 7.595, 24.309], [0.527, 9.403, 16.588], [1.584, 5.843, 22.353], [3.046, 7.14, 17.565], [0.038, 6.208, 18.487], [4.308, 5.844, 22.55], [0.172, 0.6, 22.842], [5.875, 0.541, 20.612], [3.064, -0.118, 19.519], [2.806, 3.177, 16.559], [1.696, 9.194, 20.275], [1.954, 2.599, 20.36], [9.239, 7.594, 24.362], [0.531, 0.62, 20.723], [0.175, 7.595, 22.837], [5.426, 7.593, 22.843], [2.839, 5.843, 23.938], [2.838, 2.346, 23.941], [3.988, 7.593, 24.366], [6.673, 6.075, 20.129], [2.839, 9.343, 23.94], [6.831, 2.344, 22.36], [6.795, 0.595, 24.312], [4.155, 4.224, 18.843], [1.002, 2.382, 16.734], [9.752, 0.607, 17.185], [0.279, 10.204, 14.777], [5.714, 6.231, 13.873], [4.713, 1.48, 15.084], [9.234, 8.339, 17.013], [10.209, 5.957, 14.82], [1.938, 0.147, 12.811], [6.164, 2.193, 16.352], [6.744, 4.591, 14.275], [5.247, 6.07, 18.621], [10.19, 3.857, 16.7], [3.511, 2.18, 12.941], [2.632, 7.542, 19.59], [3.66, 2.373, 19.355], [6.34, 6.89, 16.962], [4.941, 9.927, 15.59], [5.537, 7.636, 20.736], [3.073, 4.794, 14.14], [3.445, 3.068, 14.679], [7.651, 5.754, 15.881], [7.774, 9.931, 17.106], [8.468, 2.375, 19.949], [5.842, 3.285, 18.005], [3.843, 6.789, 14.061]]}, "run_times": ["melt and quench of 2 cells with the learned potential PET-MAD, 64 runs (169 atoms): 3,575 to 5,745 s each on 4 vCPUs (AMD EPYC).", "r²SCAN relaxation, 128 runs (169 atoms): 101 to 1,097 s each on 16 vCPUs (AMD EPYC, Intel Xeon).", "HSE06 single point, 4 runs (169 atoms): 649 to 826 s each on 16 vCPUs (AMD EPYC, Intel Xeon)."]}